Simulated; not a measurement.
{"formula": "Na2BiAuCl6", "space_group": "P1", "property": "relaxed structure and formation energy", "method": {"name": "r²SCAN+rVV10", "program": "dft"}, "notes": ["A learned potential took the relaxation's first steps, and DFT finished it. No distortion of lower symmetry was looked for, except any that an order of spins or orbitals brings, so the crystal may be unstable against one.", "The values with spin–orbit coupling rest on a further run, with no atom moved. All the others leave it out. In our tests on four compounds of Pb, formation energies lay 0.12 eV per atom below measured enthalpies on average without the coupling, and 0.03 below with it.", "The hull is built from a list of measured and predicted phases of these elements, in the same method. Most of those were relaxed by a learned potential and then loosely by DFT, which in a few left the potential's cell as it was.", "In our tests the cohesive energies of 22 transition metals missed by 0.4 eV per atom on average, and a compound carries its elements' errors in proportion.", "Without spin–orbit coupling, which lowers free atoms of Tl, Pb, Bi and Po, the cohesive energy is too high.", "A label such as Na1 counts that element's sites, in the structure's order.", "The formation energy is relative to bcc Na, rhombohedral Bi, fcc Au and Cl₂ molecules.", "Our list of phases has no other structure of this formula, so none was compared.", "Without spin–orbit coupling, the gap in r²SCAN+rVV10 of a compound of Pb, Bi or Po can be far wider than the real one, as it is in PbTe and Bi₂Te₃.", "With spin–orbit coupling a gap in r²SCAN+rVV10 is usually too narrow, so it needn't be nearer the real one than the gap without."], "values": {"formation_energy_eV_per_atom": -1.369, "energy_above_hull_meV_per_atom": 53, "cohesive_energy_eV_per_atom": 3.02, "band_gap_eV": 3.54, "gap_is_direct": false, "least_direct_gap_eV": 3.65, "density_g_per_cm3": 4.17, "volume_Å3_per_atom": 26.49, "magnetic_order": "none", "formation_energy_with_spin_orbit_eV_per_atom": -1.319, "band_gap_with_spin_orbit_eV": 2.51, "least_direct_gap_with_spin_orbit_eV": 2.57, "dimensions_of_bonding": 3, "is_polar": true, "nearest_neighbours_Å": {"Au–Cl": 2.29, "Bi–Cl": 2.6, "Na–Cl": 2.7}, "neighbours": {"Na1": "6 Cl at 2.74 to 2.85 Å [NaCl₆ octahedron, angles 84 to 101°]", "Na2": "6 Cl at 2.70 to 3.00 Å [NaCl₆ octahedron, uneven bonds, angles 77 to 104°]", "Bi": "6 Cl at 2.60 to 2.97 Å [BiCl₆ octahedron, uneven bonds, angles 78 to 99°]", "Au": "2 Cl at 2.29 and 2.30 Å (169° apart) [1 more Cl at 3.32 Å]", "Cl1, Cl2, Cl4 and Cl5": "1 Bi at 2.60 to 2.71 Å and 2 Na at 2.70 to 2.81 Å", "Cl3 and Cl6": "1 Au at 2.29 to 2.30 Å, 2 Na at 2.79 to 3.00 Å and 1 Bi at 2.90 to 2.97 Å"}, "shortest_distances_of_other_pairs_Å": {"Na–Au": 3.49, "Bi–Au": 3.73, "Na–Bi": 3.85}, "lowest_mixture_of_other_formulas": [{"formula": "NaBiCl4", "space_group": "P-1", "share_of_atoms": 0.6, "formation_energy_eV_per_atom": -1.537, "structure_is_from": "our own calculations"}, {"formula": "NaAuCl4", "space_group": "P2_1/c", "share_of_atoms": 0.2, "formation_energy_eV_per_atom": -1.067, "structure_is_from": "Alexandria"}, {"formula": "NaCl", "space_group": "Fm-3m", "share_of_atoms": 0.133, "formation_energy_eV_per_atom": -2.147, "structure_is_from": "the Materials Project"}, {"formula": "Au", "share_of_atoms": 0.067}], "energy_above_that_mixture_meV_per_atom": 53}, "structure": {"cell": {"a": 6.929, "b": 6.982, "c": 7.379, "alpha": 90.9, "beta": 115.04, "gamma": 120.85}, "sites": [["Na", "1a", 0, 0, 0], ["Na", "1a", 0.0547, 0.5031, 0.5533], ["Bi", "1a", 0.6501, 0.3057, 0.9512], ["Au", "1a", 0.6451, 0.8833, 0.2548], ["Cl", "1a", 0.1252, 0.4074, 0.2228], ["Cl", "1a", 0.1763, 0.224, 0.7461], ["Cl", "1a", 0.4974, 0.111, 0.2595], ["Cl", "1a", 0.5303, 0.9276, 0.7269], ["Cl", "1a", 0.8255, 0.5827, 0.7461], ["Cl", "1a", 0.8651, 0.7234, 0.261]], "relaxed_in": "r²SCAN+rVV10", "before_relaxation": {"source": "a calculated one from the Alexandria database", "space_group": "P1", "cell": {"a": 7.123, "b": 7.133, "c": 7.661, "alpha": 92.39, "beta": 113.71, "gamma": 119.01}, "sites": [["Na", "1a", 0, 0, 0], ["Na", "1a", 0.0788, 0.5173, 0.5754], ["Bi", "1a", 0.653, 0.3143, 0.967], ["Au", "1a", 0.6539, 0.8921, 0.259], ["Cl", "1a", 0.0965, 0.3922, 0.2267], ["Cl", "1a", 0.1987, 0.2423, 0.7733], ["Cl", "1a", 0.4958, 0.1102, 0.2519], ["Cl", "1a", 0.5382, 0.9397, 0.7508], ["Cl", "1a", 0.8303, 0.5753, 0.7664], ["Cl", "1a", 0.8646, 0.7247, 0.2699]]}}, "notes_on_the_results": {"notes": ["Through its 6 Cl, Na1 shares edges with 3 Bi, and corners with 6 Na (Na–Cl–Na 125 to 145°). Through its 6 Cl, Na2 shares a face with 1 Bi, and corners with 6 Na (Na–Cl–Na 125 to 145°) and 3 Bi. Through its 6 Cl, Bi shares a face with 1 Na, edges with 3 Na, and corners with 3 Na. That count leaves out Au.", "No moments survive from a start with parallel spins.", "The band gap is indirect, from the zone-boundary point k = (0.5, 0, 0) to the zone-boundary point k = (0, 0, 0.5). The least direct gap lies at the zone-boundary point k = (0.5, 0, −0.5). Here k is in the reciprocal axes of the conventional cell."], "on_the_method": {"known_error": "On compounds with a large volume per atom in our tests, it missed measured formation enthalpies by 0.06 eV per atom and volumes by 1.7% on average. Its competing phases and elements may have used any of our builds. Put on one zero, their energies agreed within 0.13 meV per atom in nine of ten, but about one magnetic run in fifty ended in another state."}}, "run_times": {"relaxation_and_ground_state": ["The learned potential PET-MAD, first guess at the structure, which DFT may not use (10 atoms): 10 s on 4 vCPUs (AMD EPYC).", "r²SCAN+rVV10 single point, 2 runs (10 atoms): 10 s (48 k-points, spin-polarised) and 17 s (168 k-points) on 16 vCPUs (Intel Xeon).", "r²SCAN+rVV10 single point (10 atoms, 3×3×3 k-mesh): 18 s on 4 vCPUs (Intel Xeon).", "r²SCAN+rVV10 relaxation (10 atoms, 48 k-points, 7 steps): 16 s on 16 vCPUs (Intel Xeon).", "r²SCAN+rVV10 single point with band energies (10 atoms, 48 k-points, bands at 113 k-points): 11 s on 16 vCPUs (Intel Xeon).", "r²SCAN+rVV10 single point with band energies (10 atoms, 48 k-points, bands at 22 k-points): 19 s on 4 vCPUs (Intel Xeon).", "r²SCAN+rVV10+SOC single point with band energies, 2 runs (10 atoms, 3×3×3 k-mesh): 14 s (bands at 12 k-points) and 15 s (with a search for the band edges over many further k-points) on 16 vCPUs (Intel Xeon).", "Together these used 25 vCPU-minutes."]}}